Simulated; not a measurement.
{"formula": "BaY2Te4", "space_group": "Cmcm", "property": "Bader charges", "method": {"name": "r²SCAN+rVV10, with Bader's analysis of the density", "program": "our DFT code", "known_error": "In our tests on over 100 crystals, our DFT code's and VASP's mean charges of an element differed by 0.01 e in the median, and by about 0.3 e at most, in perchlorates, where our DFT code's match a calculation with all the electrons."}, "notes": ["Sites are numbered by element in the order of the structure's list, and are given only where an element's atoms differ by 0.05 e or more.", "A Bader charge is not an oxidation state: in a salt it's usually smaller, and in an alloy it also counts how the atoms share the space.", "Our own script averages the atoms' charges, and gives any maximum of the density on a bond between two like atoms of a non-metal or metalloid to those atoms.", "The values leave out spin–orbit coupling.", "The remaining notes are on the crystal's structure and ground state.", "Without spin–orbit coupling, a narrow gap in r²SCAN+rVV10 of a compound of Sb, Te, Hg or Tl can be too wide as well as too narrow.", "With spin–orbit coupling a gap in r²SCAN+rVV10 is usually too narrow, so it needn't be nearer the real one than the gap without."], "values": {"mean_charges_e": {"Ba": 1.42, "Y": 1.87, "Te": -1.29}, "charges_of_unlike_sites_e": {"Te1": -1.34, "Te2": -1.26, "Te3": -1.28}, "mean_basin_volumes_Å3": {"Ba": 28.6, "Y": 16.6, "Te": 46.5}}, "structure": {"cell": {"a": 4.476, "b": 14.545, "c": 15.217}, "sites": [["Ba", "4c", 0, 0.1104, 0.25], ["Y", "8f", 0, 0.3651, 0.0657], ["Te", "4a", 0, 0, 0], ["Te", "4c", 0, 0.4349, 0.25], ["Te", "8f", 0, 0.2694, 0.6141]], "relaxed_in": "r²SCAN+rVV10", "starting_structure": "a calculated one from the Alexandria database"}, "ground_state": {"method": "r²SCAN+rVV10", "program": "our DFT code", "energy_above_hull_meV_per_atom": 28, "magnetic_order": "none"}, "notes_on_the_results": {"notes": ["The remaining notes are on the crystal's structure and ground state.", "The crystal lies 28 meV per atom above another structure of this formula, a measured one (COD 1521658) in space group Pnma."]}, "run_times": {"this_property": ["Our DFT code, r²SCAN+rVV10 single point with Bader charges (14 atoms, 80 k-points): 56 s on 4 vCPUs (AMD EPYC)."]}}